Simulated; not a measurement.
{"formula": "MgRu2Sn", "space_group": "P4/mmm", "property": "Mössbauer parameters", "of": {"nucleus": "119Sn"}, "method": {"name": "r²SCAN", "program": "dft", "known_error": "In our tests its isomer shifts missed 27 measured ones by 0.12 mm/s on average, and its splittings were typically a quarter off, and too large for tin(II)."}, "notes": ["The parameters are for atoms at rest. Velocities are for the γ ray of 23.87 keV. The splitting has the sign of eQVzz, for the excited level's tabulated quadrupole moment Q of −132 mb (Stone, IAEA, INDC(NDS)-0833, 2021).", "The hyperfine field rests on the calculated magnetic order, leaves out its orbital and dipolar parts, and isn't given as a value. At Sb in Pd₂MnSb it was 15% too large (Phys. Rev. C 13, OSTI 7362589).", "The isomer shift is against CaSnO₃ or SnO₂, from the density at the nucleus by a straight line that is fitted to the measured shifts of 27 sites. How well it ranks similar crystals hasn't been tested.", "Spin–orbit coupling is left out, which can move the gradients at and beside Sn. In our tests it moved some heavy elements' by next to nothing, and Bi's in Bi₂Se₃ by over half.", "The gradients are those of the magnetic state, whose order, uneven filling of the orbitals or slight distortion can give a site a gradient or an asymmetry that the structure's symmetry forbids."], "caution": "The crystal's structure or ground state is in some doubt; see the notes after the results.", "structure": {"cell": {"a": 4.42, "c": 3.193}, "sites": [["Mg", "1a", 0, 0, 0], ["Ru", "2e", 0, 0.5, 0.5], ["Sn", "1c", 0.5, 0.5, 0]], "relaxed_in": "r²SCAN", "starting_structure": "a calculated one from the Open Quantum Materials Database"}, "values": {"sites": {"Sn": {"isomer_shift_mm_per_s": 1.25, "quadrupole_splitting_mm_per_s": -0.61, "Vzz_1e21_V_per_m2": 7.4, "asymmetry": 0, "Vzz_axis": "along c", "contact_hyperfine_field_T": null}}}, "ground_state": {"method": "r²SCAN", "program": "dft", "energy_above_hull_meV_per_atom": 80, "magnetic_order": "ferromagnetic", "kind_of_order_is_decided_in_this_method": false}, "notes_on_the_results": {"notes": ["At Sn the calculation gives a contact hyperfine field of −4.0 T, counted as positive along the crystal's net spin moment.", "By Löwdin's projections, Sn's valence shell holds 1.26 s and 2.88 p electrons, of which the p orbital along the axis of Vzz holds 0.84 electrons, and the two across it 1.02 each on average. These counts move charge from anions to cations, so they compare only between sites with like neighbours, and to about 0.03 electron. In our tests an imbalance of under 0.2 electron followed the gradient poorly. In a few test crystals an s electron was worth about +3.6 mm/s of shift, and a p electron −0.4.", "The remaining notes are on the crystal's structure and ground state.", "Another structure of this formula, one from the Materials Project in space group Fm-3m, lies 38 meV per atom below the crystal.", "The magnetic order is undecided, since the lowest states are too close to rank with confidence. DFT often gives a metal weak moments that the real one lacks, so this one's may not be real.", "Spin–orbit coupling takes the ground state's largest spin moment from 0.18 to 0.10 μB."]}, "run_times": {"this_property": ["r²SCAN single point with electric field gradients, 2 runs (4 atoms, spin-polarised): 20 s (6,084 k-points) and 43 s (15,552 k-points) on 16 vCPUs (AMD EPYC).", "r²SCAN single point (4 atoms, 3,328 k-points, spin-polarised): 3.0 min on 4 vCPUs (Intel Xeon).", "Together these used 29 vCPU-minutes."]}}